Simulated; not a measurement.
{"formula": "SrCuAgSi2", "space_group": "I-4m2", "property": "plasma frequency and Fermi velocity", "method": {"name": "r²SCAN", "program": "The DFT code and BoltzTraP2 26.3.1", "known_error": "In our tests on 28 metals, its plasma frequencies missed the measured ones by 13% in the median and were mostly too high, most of all in the magnets Fe and FeSn, at 1.7 and 2.6 times the measured."}, "notes": ["BoltzTraP2 interpolated the bands from 180 irreducible k-points. The sums over the Fermi surface are at 300 K, without spin–orbit coupling. The plasma frequency is Drude's, unscreened. All electrons are taken to have one mean free path λ, which isn't calculated. Correlations that make electrons heavier are left out."], "structure": {"cell": {"a": 4.291, "c": 10.191}, "sites": [["Sr", "2a", 0, 0, 0], ["Cu", "2c", 0, 0.5, 0.25], ["Ag", "2d", 0, 0.5, 0.75], ["Si", "4e", 0, 0, 0.3833]], "relaxed_in": "r²SCAN", "starting_structure": "a calculated one from the Open Quantum Materials Database"}, "values": {"plasma_frequency_eV": 5.54, "rms_fermi_velocity_1e5_m_per_s": 8.46, "resistivity_times_mean_free_path_1e-16_ohm_m2": 13.8, "lowest_plasma_frequency_eV": 5.19, "highest_plasma_frequency_eV": 6.19, "resistivity_times_mean_free_path_along_best_axis_1e-16_ohm_m2": 11.1, "resistivity_times_mean_free_path_along_worst_axis_1e-16_ohm_m2": 15.8}, "ground_state": {"method": "r²SCAN", "program": "dft", "energy_above_hull_meV_per_atom": 49, "magnetic_order": "none"}, "notes_on_the_results": {"notes": ["The plasma frequency is 5.19 eV in the ab plane and 6.19 along c, with a root mean square of 5.54. On their own k-mesh, these sums have 0.31 states per eV and atom at the Fermi level.", "The resistivity times λ is 15.8 × 10⁻¹⁶ Ω m² in the ab plane and 11.1 along c, with a harmonic mean of 13.8."]}, "run_times": {"this_property": ["r²SCAN single point with band energies, 3 runs (5 atoms, 512 k-points): from 13 s (bands at 89 k-points) to 35 s (bands at 320 k-points) on 4 vCPUs (AMD EPYC), summing to 62 s.", "BoltzTraP2, band interpolation and Boltzmann transport, 2 runs (5 atoms, 3 bands): 10 s (89 irreducible k-points) and 11 s (180 irreducible k-points) on 4 vCPUs (AMD EPYC).", "Together these used 5.5 vCPU-minutes."]}}